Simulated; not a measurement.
{"formula": "Ba3Np2VO9", "space_group": "Cc", "property": "Bader charges", "method": {"name": "r²SCAN+U (U = 1 eV on Np and 1 eV on V), with Bader's analysis of the density", "program": "our DFT code", "known_error": "In our tests on over 100 crystals, our DFT code's and VASP's mean charges of an element differed by 0.01 e in the median, and by about 0.3 e at most, in perchlorates, where our DFT code's match a calculation with all the electrons."}, "notes": ["Sites are numbered by element in the order of the structure's list, and are given only where an element's atoms differ by 0.05 e or more.", "A Bader charge is not an oxidation state: in a salt it's usually smaller, and in an alloy it also counts how the atoms share the space.", "Our own script averages the atoms' charges, and gives any maximum of the density on a bond between two like atoms of a non-metal or metalloid to those atoms.", "The values leave out spin–orbit coupling.", "The remaining notes are on the crystal's structure and ground state.", "The ground state's moments on neptunium are the spins alone, without the orbital moments that spin–orbit coupling brings. The real moments on neptunium, and their order, may be quite different, or they may vanish.", "In our tests on oxides, the gap in r²SCAN with a U missed measured ones by 0.5 eV on average, and was about as often too wide as too narrow.", "r²SCAN+U can choose the wrong magnetic order, or give one to a crystal that really has none.", "With a U, an order of the d orbitals can distort a crystal far more than it really does."], "caution": "The crystal's structure or ground state is in some doubt; see the notes after the results.", "values": {"mean_charges_e": {"Ba": 1.58, "Np": 2.52, "V": 1.97, "O": -1.31}, "charges_of_unlike_sites_e": {"Np1": 2.44, "Np2": 2.61, "O1": -1.29, "O2": -1.3, "O3": -1.28, "O4": -1.33, "O5": -1.33, "O6": -1.29, "O7": -1.3, "O8": -1.29, "O9": -1.34}, "mean_basin_volumes_Å3": {"Ba": 23.0, "Np": 15.1, "V": 8.2, "O": 13.8}}, "structure": {"cell": {"a": 10.485, "b": 5.963, "c": 14.813, "beta": 90.76}, "sites": [["Ba", "4a", 0, 0.0007, 0], ["Ba", "4a", 0.1656, 0.4976, 0.6565], ["Ba", "4a", 0.3338, 0.0014, 0.3286], ["Np", "4a", 0.1674, 0.4994, 0.9182], ["Np", "4a", 0.4993, 0.4978, 0.7385], ["V", "4a", 0.3325, 0.0011, 0.0771], ["O", "4a", 0.0732, 0.2857, 0.3116], ["O", "4a", 0.0966, 0.2043, 0.8385], ["O", "4a", 0.1636, 0.0002, 0.1593], ["O", "4a", 0.2467, 0.2068, 0.491], ["O", "4a", 0.266, 0.2672, 0.0116], ["O", "4a", 0.3383, 0.4973, 0.8256], ["O", "4a", 0.4018, 0.2649, 0.6493], ["O", "4a", 0.4206, 0.2174, 0.1694], ["O", "4a", 0.4956, 0.0023, 0.9987]], "relaxed_in": "r²SCAN+U (U = 1 eV on Np and 1 eV on V)", "starting_structure": "a calculated one from the Alexandria database"}, "ground_state": {"method": "r²SCAN+U", "program": "our DFT code", "energy_above_hull_meV_per_atom": 65, "magnetic_order": "ferrimagnetic"}, "notes_on_the_results": {"notes": ["The remaining notes are on the crystal's structure and ground state.", "The crystal's relaxation began in space group P-3m1 with 15 atoms in the primitive cell, and didn't keep that symmetry.", "The lowest calculated mixture of competing phases rests on the fitted energy of V, with which that metal's compounds are usually off by 0.1 eV for each of its atoms, and seldom by over 0.3. Alloys and other metal-rich compounds of V are left out in r²SCAN+U, and one of them might lower the mixture."]}, "run_times": {"this_property": ["Our DFT code, r²SCAN+U single point with Bader charges (30 atoms, 96 k-points, spin-polarised): 4.8 min on 16 vCPUs (Intel Xeon)."]}}